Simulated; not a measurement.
{"formula": "Ti4Co5Zn", "space_group": "P4/mmm", "property": "magnetocrystalline anisotropy and orbital moments", "method": {"name": "r²SCAN with spin–orbit coupling, in the projected form, by second variation, summed by tetrahedra", "program": "dft", "known_error": "On 20 ferromagnetic metals in our tests, given their measured structures and orders, it had the measured easy direction for 16 and the anisotropy constant within a factor of two for 10, but another order can reverse its sign. r²SCAN has no unique form for spins that can tilt. On 60 random magnets with small cells, in the DFT code but with smearing, older PAW data and coarser k-meshes, the spin–orbit part in its multicollinear form, which we trust less, differed from the projected form's by a median of 21%, and had the other sign for 6. In the projected form, second variation came within 10% of self-consistent runs for 56 of the 58 of those that had both."}, "notes": ["The anisotropy is for 0 K, and includes the dipolar energy. We haven't tested the orbital moments against measurements.", "The remaining notes are on the crystal's structure and ground state.", "r²SCAN puts the magnetic metals Cr, Fe and Co too low in energy beside many of their compounds, so one that has been made can seem unstable, most of all where that element is among its competing phases.", "r²SCAN can give a metal moments that are too large, or that the real one lacks, and can choose the wrong order."], "values": {"anisotropy_constant_MJ_per_m3": -0.17, "anisotropy_energy_meV_per_magnetic_atom": -0.028, "easy_plane_at_right_angles_to": "c", "direction_is_clear_of_the_k_point_error": true, "orbital_moments_μB": {"spins along c": {"Ti1": -0.013, "Ti2": -0.01, "Co1": 0.043, "Co2": 0.041, "Co3": 0.042}, "spins along a": {"Ti1": -0.012, "Ti2": -0.014, "Co1": 0.044, "Co2": 0.041, "Co3": 0.044}}}, "structure": {"cell": {"a": 2.984, "c": 14.561}, "sites": [["Ti", "2g", 0, 0, 0.103], ["Ti", "2g", 0, 0, 0.3091], ["Co", "1c", 0.5, 0.5, 0], ["Co", "2h", 0.5, 0.5, 0.2052], ["Co", "2h", 0.5, 0.5, 0.4026], ["Zn", "1b", 0, 0, 0.5]], "relaxed_in": "r²SCAN", "starting_structure": "a calculated one from the Alexandria database"}, "ground_state": {"method": "r²SCAN", "program": "dft", "energy_above_hull_meV_per_atom": 20, "magnetic_order": "antiferromagnetic"}, "notes_on_the_results": {"notes": ["In the calculated order, spins are opposed in all of the Co3–Co3 pairs at 2.84 Å and in none of the Co2–Co3 pairs at 2.87 Å. An element's sites are numbered as they come in the structure. The real crystal's pattern can be another.", "Spin–orbit coupling is added to the collinear state by second variation. In r²SCAN the spin moments within atomic spheres are Ti1 ±0.31, Ti2 ±0.30, Co1 ±1.45, Co2 ±1.38, Co3 ±1.19 μB. The magnetic atoms are taken to be those of Co1, Co2 and Co3.", "The spins lie in the plane at right angles to c. Along c they cost 0.0276 meV per magnetic atom more, so K = −0.171 MJ/m³, to within about 0.007 from the k-points and how they are summed.", "In meV per magnetic atom, the energy along a less that along c is made of −0.0190 from spin–orbit coupling in second variation with smearing, +0.0000 from removing the smearing and −0.0087 from the dipolar fields between the atoms (without a sample's shape). Half the change in each element's spin–orbit energy is Ti −0.0001, Co −0.0204, Zn +0.0019. That splits what two elements cause together equally between them, and would add up to the first part if second order were exact.", "Orbital moments are means over a site's atoms, projected on orthogonalised (Löwdin) atomic orbitals, in second variation, and positive where parallel to the atom's spin.", "The dipolar part is summed over the spin density of the run without spin–orbit coupling. It leaves out each atom's field on itself, taking an atom to be all the points that lie nearest to it. With touching spheres as the atoms, it would be −0.0081 meV per magnetic atom, in place of −0.0087.", "In its projected form, r²SCAN sees the spin density only along the direction that is being tested, so a tilt of the spins away from that direction has no exchange field.", "The finest k-mesh has 1,296 points. The directions' energies are summed on it by tetrahedra, which have no smearing but converge more slowly with the k-mesh. The density, the spin and orbital moments and the elements' shares have a Gaussian smearing of 0.1 eV. The PAW data and the cutoff, of 561 eV, are the defaults of the DFT code."]}, "run_times": {"this_property": ["r²SCAN single point (20 atoms, 162 k-points, spin-polarised): 19 s on 8 vCPUs (Intel Xeon).", "NumPy and SciPy, dipolar sum over the spin density: 5 s on 8 vCPUs (Intel Xeon).", "r²SCAN single point with force-theorem magnetic anisotropy, continued from the converged state, 2 runs (20 atoms, 162 k-points, spin-polarised): 77 s and 4.3 min (1,296-point k-mesh for the non-self-consistent bands) on 8 vCPUs (Intel Xeon).", "Together these used 48 vCPU-minutes."]}}